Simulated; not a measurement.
{"formula": "YAgAl2", "space_group": "R-3m", "property": "relaxed structure and formation energy", "method": {"name": "r²SCAN", "program": "dft", "known_error": "On alloys and other crystals with few anions or none in our tests, it missed measured formation enthalpies by 0.05 eV per atom and volumes by 1.5% on average. Its competing phases and elements may have used any of our builds. Put on one zero, their energies agreed within 0.13 meV per atom in nine of ten, but about one magnetic run in fifty ended in another state."}, "notes": ["A learned potential took the relaxation's first steps, and DFT finished it. No distortion of lower symmetry was looked for, except any that an order of spins or orbitals brings, so the crystal may be unstable against one.", "The hull is built from a list of measured and predicted phases of these elements, in the same method. Most of those were relaxed by a learned potential and then loosely by DFT, which in a few left the potential's cell as it was.", "In our tests the cohesive energies of 22 transition metals missed by 0.4 eV per atom on average, and a compound carries its elements' errors in proportion.", "The states at the Fermi level are averaged over about 0.1 eV.", "A label such as Y1 counts that element's sites, in the structure's order.", "The formation energy is relative to hcp Y (ferromagnetic in r²SCAN, unlike the real metal; the moments lower that metal by about 40 meV per Y atom), fcc Ag and fcc Al.", "Our list of phases has no other structure of this formula, so none was compared."], "structure": {"cell": {"a": 5.554, "c": 26.268}, "sites": [["Y", "3a", 0, 0, 0], ["Y", "6c", 0, 0, 0.1416], ["Ag", "3b", 0, 0, 0.5], ["Ag", "6c", 0, 0, 0.3352], ["Al", "18h", 0.1635, 0.8365, 0.2497]], "relaxed_in": "r²SCAN", "before_relaxation": {"source": "a calculated one, made by putting other elements into a structure from the Materials Project or the Crystallography Open Database and relaxing it with the learned potential PET-OMat", "space_group": "R-3m", "cell": {"a": 5.585, "c": 26.331}, "sites": [["Y", "3a", 0, 0, 0], ["Y", "6c", 0, 0, 0.1413], ["Ag", "3b", 0, 0, 0.5], ["Ag", "6c", 0, 0, 0.3355], ["Al", "18h", 0.1633, 0.8367, 0.2496]]}}, "values": {"formation_energy_eV_per_atom": -0.461, "energy_above_hull_meV_per_atom": 18, "cohesive_energy_eV_per_atom": 4.0, "band_gap_eV": 0.0, "states_at_fermi_level_per_eV_per_atom": 0.51, "unenhanced_sommerfeld_coefficient_mJ_per_K2_per_mol_of_atoms": 1.21, "density_g_per_cm3": 5.34, "volume_Å3_per_atom": 19.49, "magnetic_order": "none", "dimensions_of_bonding": 3, "is_polar": false, "nearest_neighbours_Å": {"Ag–Al": 2.7, "Y–Al": 3.17, "Y–Ag": 3.21}, "neighbours": {"Y1": "6 Ag at 3.21 Å, 12 Al at 3.54 Å and 2 Y at 3.72 Å", "Y2": "9 Al (6 at 3.17 and 3 at 3.25 Å), 3 Ag at 3.27 Å and 4 Y (3 at 3.47 and 1 at 3.72 Å)", "Ag1": "6 Al at 2.73 Å and 6 Y at 3.27 Å [icosahedron]", "Ag2": "6 Al (3 at 2.70 and 3 at 2.74 Å), 3 Y at 3.21 Å and 3 Ag at 3.21 Å", "Al": "3 Ag (1 at 2.70, 1 at 2.73 and 1 at 2.74 Å), 4 Al (2 at 2.72 and 2 at 2.83 Å) and 5 Y (2 at 3.17, 1 at 3.25 and 2 at 3.54 Å) [icosahedron]"}, "lowest_mixture_of_other_formulas": [{"formula": "Y3Ag2Al7", "space_group": "R-3m", "share_of_atoms": 0.5, "formation_energy_eV_per_atom": -0.5, "structure_is_by_analogy": true}, {"formula": "Y2Ag4Al3", "space_group": "C2/m", "share_of_atoms": 0.375, "formation_energy_eV_per_atom": -0.415, "structure_is_from": "our own calculations"}, {"formula": "YAl2", "space_group": "Fd-3m", "share_of_atoms": 0.125, "formation_energy_eV_per_atom": -0.581, "structure_is_from": "the Materials Project"}], "energy_above_that_mixture_meV_per_atom": 18}, "notes_on_the_results": {"notes": ["The relaxed crystal is itself among the listed phases, one built by analogy with a form of PrAgAl₂.", "Weak moments appear on a coarse mesh of k-points, but the finest leaves only a net 0.13 μB in its cell of 12 atoms, which counts as a trace."]}, "run_times": {"relaxation_and_ground_state": ["r²SCAN single point, 13 runs: from 6 s (12 atoms, 196 k-points, light settings) to 3.8 min (24 atoms, 100 k-points, spin-polarised, light settings) on 4 vCPUs, summing to 13 min.", "r²SCAN relaxation (12 atoms, 196 k-points, spin-polarised, 4 steps): 44 s on 4 vCPUs (Intel Xeon 6975P-C).", "r²SCAN single point with band energies (12 atoms, 196 k-points, bands at 98 k-points): 22 s on 4 vCPUs (AMD EPYC).", "Together these used 56 vCPU-minutes."]}}